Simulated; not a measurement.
{"formula": "SrS3O10", "space_group": "P2_1/c", "property": "band gap under pressure", "method": {"name": "r²SCAN, from cells of slightly less and more volume with the shape and atoms relaxed, at 0 K", "program": "dft", "known_error": "In our tests of r²SCAN on nine mostly stiff crystals without moments, the gap's dE/d ln V was on average 1.0 eV from the measured one and its dE/dP 7 meV per GPa, though a soft crystal's error per GPa can be many times that."}, "notes": ["The remaining notes are on the crystal's structure and ground state.", "The gap in r²SCAN is typically 20 to 30% too narrow, by our tests."], "structure": {"cell": {"a": 8.759, "b": 9.324, "c": 13.391, "beta": 128.82}, "sites": [["Sr", "4e", 0.2273, 0.2236, 0.0245], ["S", "4e", 0.0505, 0.0783, 0.2128], ["S", "4e", 0.2967, 0.62, 0.1339], ["S", "4e", 0.3438, 0.6638, 0.4954], ["O", "4e", 0.0094, 0.5709, 0.6776], ["O", "4e", 0.104, 0.6619, 0.0854], ["O", "4e", 0.1057, 0.1607, 0.149], ["O", "4e", 0.1555, 0.109, 0.3459], ["O", "4e", 0.1776, 0.646, 0.3478], ["O", "4e", 0.3179, 0.5637, 0.5647], ["O", "4e", 0.3251, 0.0302, 0.6272], ["O", "4e", 0.3101, 0.679, 0.0168], ["O", "4e", 0.4555, 0.6924, 0.2481], ["O", "4e", 0.4772, 0.1623, 0.9865]], "relaxed_in": "r²SCAN", "starting_structure": "a guess, made by putting other elements into another crystal's structure, and relaxing or resizing it with learned potentials"}, "values": {"gap_slope_with_pressure_meV_per_GPa": 73.4, "gap_slope_with_log_volume_eV": -1.76, "least_direct_gap_slope_with_log_volume_eV": -1.68, "hydrostatic_bulk_modulus_GPa": 24.0}, "ground_state": {"method": "r²SCAN", "program": "dft", "energy_above_hull_meV_per_atom": 0, "band_gap_eV": 5.94, "magnetic_order": "none"}, "notes_on_the_results": {"notes": ["With 2% less and more volume (steps of 0.02 in ln V), and the shape and atoms relaxed, the pressure changes by +0.48 and −0.47 GPa, which is a bulk modulus of 24.0 GPa. Each 1% of volume changes a by 0.41%, b by 0.17% and c by 0.34%, and the angles too.", "The r²SCAN gap changes by +39 meV when squeezed and by −32 meV when stretched, so dE/d ln V is −1.76 eV and dE/dP is 73.4 meV per GPa.", "The least direct gap changes by +36 meV when squeezed and by −31 meV when stretched, so its dE/d ln V is −1.68 eV and its dE/dP is 70.1 meV per GPa."]}, "run_times": {"this_property": ["r²SCAN relaxation in a fixed cell, 7 runs (56 atoms, 54 k-points): from 57 s (6 steps) to 4.0 min (8 steps) on 16 vCPUs, summing to 15 min.", "r²SCAN single point with band energies, 3 runs (56 atoms, 12 k-points): from 17 s (bands at 23 k-points) to 71 s (bands at 48 k-points) on 16 vCPUs, summing to 1.9 min.", "Together these used 4.6 vCPU-hours."]}}